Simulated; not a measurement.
{"formula": "V4Mo3Cr", "space_group": "P4/mmm", "property": "electric field gradients and quadrupole couplings", "method": {"name": "r²SCAN", "program": "dft", "known_error": "In our tests on 74 crystals, none a known magnet or with a U, 83 quadrupole couplings lay typically 10% from the measured ones, but small ones can be far off, and in four salts with nearly degenerate d orbitals Fe's Mössbauer splittings were mostly 1.6 to 3 times too large."}, "notes": ["The gradients are for atoms at rest. Vzz is the tensor's principal value of largest size. A coupling is the size of eQVzz/h, for the isotope's tabulated quadrupole moment Q (Stone, IAEA, INDC(NDS)-0833, 2021). A site's number counts its element's sites in the structure's order.", "The gradients are those of the magnetic state, whose order, uneven filling of the orbitals or slight distortion can give a site a gradient or an asymmetry that the structure's symmetry forbids. Where it makes a site's atoms differ, the largest is given. An NQR line leaves out the hyperfine field of that order, which would split it.", "The remaining notes are on the crystal's structure and ground state.", "r²SCAN puts the magnetic metals Cr, Fe and Co too low in energy beside many of their compounds, so one that has been made can seem unstable, most of all where that element is among its competing phases.", "r²SCAN can give a metal moments that are too large, or that the real one lacks, and can choose the wrong order."], "caution": "Some of these results are doubtful; see the notes after them.", "values": {"sites": {"V1": {"Vzz_1e21_V_per_m2": 0.19, "asymmetry": 0.0, "Vzz_axis": "along c", "isotope": "51V", "quadrupole_coupling_size_MHz": 0.244, "highest_NQR_line_MHz": 0.052}, "V2": {"Vzz_1e21_V_per_m2": -0.14, "asymmetry": 0.0, "Vzz_axis": "along c", "isotope": "51V", "quadrupole_coupling_size_MHz": 0.175, "highest_NQR_line_MHz": 0.038}, "Mo1": {"Vzz_1e21_V_per_m2": 0.28, "asymmetry": 0.0, "isotope": "95Mo", "quadrupole_coupling_size_MHz": 0.149, "highest_NQR_line_MHz": 0.045}, "Mo2": {"Vzz_1e21_V_per_m2": -0.27, "asymmetry": 0.0, "isotope": "95Mo", "quadrupole_coupling_size_MHz": 0.144, "highest_NQR_line_MHz": 0.043}, "Cr": {"Vzz_1e21_V_per_m2": -1.21, "asymmetry": 0.0, "isotope": "53Cr", "quadrupole_coupling_size_MHz": 4.39, "highest_NQR_line_MHz": 2.19}}}, "structure": {"cell": {"a": 3.03, "c": 12.145}, "sites": [["V", "2g", 0, 0, 0.1269], ["V", "2g", 0, 0, 0.3799], ["Mo", "1c", 0.5, 0.5, 0], ["Mo", "2h", 0.5, 0.5, 0.2535], ["Cr", "1d", 0.5, 0.5, 0.5]], "relaxed_in": "r²SCAN", "starting_structure": "a calculated one from the Alexandria database"}, "ground_state": {"method": "r²SCAN", "program": "dft", "energy_above_hull_meV_per_atom": 34, "magnetic_order": "ferrimagnetic", "kind_of_order_is_decided_in_this_method": false}, "notes_on_the_results": {"notes": ["At V2, a coarser mesh of k-points changes the gradient by 8%.", "By Löwdin's projections, V1's d orbitals hold 3.93 electrons, and dxy + dx²−y² − (dxz + dyz)/2 − dz² is 0.00, with z along the axis of Vzz; V2's d orbitals hold 3.91 electrons, and dxy + dx²−y² − (dxz + dyz)/2 − dz² is −0.01, with z along the axis of Vzz. These counts move charge from anions to cations, so they compare only between sites with like neighbours, and to about 0.03 electron. A positive imbalance makes Vzz more positive, but uneven p orbitals, which aren't counted, often outweigh it.", "At Mo1, Mo2 and Cr, a coarser mesh of k-points may change the gradient by up to a quarter, or by 0.04 × 10²¹ V/m² where it is small.", "The remaining notes are on the crystal's structure and ground state.", "The magnetic order is undecided, since the lowest states are too close to rank with confidence."]}, "run_times": {"this_property": ["r²SCAN single point with electric field gradients, 2 runs (8 atoms, spin-polarised): 52 s (1,734 k-points) and 77 s (3,528 k-points) on 16 vCPUs (AMD EPYC).", "r²SCAN single point (8 atoms, 784 k-points, spin-polarised): 91 s on 4 vCPUs (AMD EPYC).", "Together these used 40 vCPU-minutes."]}}